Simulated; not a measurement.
{"formula": "YTiP", "space_group": "P4/nmm", "property": "plasma frequency and Fermi velocity", "method": {"name": "r²SCAN", "program": "The DFT code and BoltzTraP2 26.3.1", "known_error": "In our tests on 28 metals, its plasma frequencies missed the measured ones by 13% in the median and were mostly too high, most of all in the magnets Fe and FeSn, at 1.7 and 2.6 times the measured."}, "notes": ["BoltzTraP2 interpolated the bands from 440 irreducible k-points. The sums over the Fermi surface are at 300 K, without spin–orbit coupling. The plasma frequency is Drude's, unscreened. All electrons are taken to have one mean free path λ, which isn't calculated. Correlations that make electrons heavier are left out.", "These are the figures of the magnetic order that is given, and can change much with that order.", "The remaining notes are on the crystal's structure and ground state.", "r²SCAN can give a metal moments that are too large, or that the real one lacks, and can choose the wrong order."], "structure": {"origin_choice": 2, "cell": {"a": 3.87, "c": 7.587}, "sites": [["Y", "2c", 0.25, 0.25, 0.3528], ["Ti", "2a", 0.75, 0.25, 0], ["P", "2c", 0.25, 0.25, 0.768]], "relaxed_in": "r²SCAN", "starting_structure": "a calculated one from the Open Quantum Materials Database"}, "values": {"plasma_frequency_eV": 3.42, "rms_fermi_velocity_1e5_m_per_s": 4.04, "resistivity_times_mean_free_path_1e-16_ohm_m2": 17.8, "lowest_plasma_frequency_eV": 2.21, "highest_plasma_frequency_eV": 3.88, "resistivity_times_mean_free_path_along_best_axis_1e-16_ohm_m2": 13.6, "resistivity_times_mean_free_path_along_worst_axis_1e-16_ohm_m2": 46.6, "spin_polarisation_of_current_percent": 27}, "ground_state": {"method": "r²SCAN", "program": "dft", "energy_above_hull_meV_per_atom": 20, "magnetic_order": "ferromagnetic"}, "notes_on_the_results": {"notes": ["The plasma frequency is 3.88 eV in the ab plane and 2.21 along c, with a root mean square of 3.42.", "The resistivity times λ is 13.6 × 10⁻¹⁶ Ω m² in the ab plane and 46.6 along c, with a harmonic mean of 17.8.", "The mean plasma frequency is 2.72 eV for the majority spin and 2.07 eV for the minority spin, which add in squares. In these sums the two spins have 0.25 and 0.27 states per eV and atom, with root-mean-square velocities of 4.62 and 3.40 × 10⁵ m/s. With one relaxation time, the current's spin polarisation is 27%, in favour of the majority spin."]}, "run_times": {"this_property": ["r²SCAN single point with band energies (6 atoms, 784 k-points, bands at 75 k-points, spin-polarised): 30 s on 4 vCPUs (AMD EPYC).", "r²SCAN single point with band energies, 4 runs (6 atoms, 784 k-points, spin-polarised): from 10 s (bands at 175 k-points) to 15 s (bands at 440 k-points) on 16 vCPUs (AMD EPYC), summing to 50 s.", "BoltzTraP2, band interpolation and Boltzmann transport, 3 runs (6 atoms, 8 bands): from 6 s (75 irreducible k-points) to 7 s (440 irreducible k-points) on 4 vCPUs (AMD EPYC), summing to 19 s.", "Together these used 17 vCPU-minutes."]}}